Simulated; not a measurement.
{"series": "Added H atoms in amorphous In–La oxide (In:La = 5:1)", "what_changes": "the site", "about": "These values are gathered from the members' own records, and the series may have further members that aren't given here. A pair of members is compared in the methods that have both. The methods disagree on it if two put it in opposite orders, each by more than any stated margin, and it's otherwise too close to tell if one is within that margin. Signs are counted likewise. A percentage is null where the mean size is within the margin. Agreement between methods doesn't show that they're right.", "quantities": [{"quantity": "the level (+1/−1) from the conduction edge, in eV", "methods_and_checks": ["Plane-wave PAW DFT, in periodic amorphous cells of 52 to 72 metal atoms that a learned potential quenched and r²SCAN relaxed. r²SCAN found the structures, and the hybrids are single points there. DD-PBE0 has 1/ε∞ of exact exchange, and HISS is a double range-separated hybrid. \"HSE06, relaxed\" is no single point, but has each structure converged again in HSE06. At each charge DFT relaxed starting structures about the site, and for a full shell that stayed there a learned potential proposed more. The lowest form at the site was taken, which needn't be the lowest in the cell. Where hops were searched, it then settled, step by step, into any lower minimum that it reaches with its electrons kept, either over less than 0.2 eV or, if that minimum is no hop away, by a way no higher than its lowest hop. Values are for the settled form unless they say otherwise. H was searched throughout one sphere, of radius 3.5 Å about an O, so its forms lie at different places. At +1 it's a hydroxyl. At −1 it was searched as H⁻ on metal, and separately as a hydroxyl beside two electrons that metals trap within 4.2 Å of the H, and a level takes the lower of those in each method unless it says otherwise. That second search mostly began by drawing two metals together as the O between them made way, or by making room for a lone pair on any Sn, Sb or Ge. It had no learned potential, hops or settling, so how fast its form arises is unknown, and charge 0 wasn't started from it. A formation energy has the Fermi level at the conduction edge, counts O from ½O₂ and H from ½H₂ at rest, and has Kumagai and Oba's correction for a charge's images. A level (q/q′) is the Fermi level at which those charges tie. Levels are counted from the same method's conduction edge in the perfect cell, with its atoms at rest, so a negative one is in the gap and a positive one in the band. A site that has no such form, as one that traps nothing, has no value. A random sample of defects was repeated, across some tens of amorphous oxides of In or Sn with various other cations. From each method's conduction edge, 136 levels lay on average 0.53 eV higher in r²SCAN than in the RPA with G₀W₀'s edge, and 0.38 higher in HSE06 (20 and 14% of G₀W₀'s gap). DD-PBE0's and HISS's differed from the RPA's by 2 and 4% of it (root mean squares), though their gaps are 19 and 23% wider. None of those was a one-electron level, or that of a hydroxyl's own search. Shallow forms may ionise in a larger cell. Nothing that this method gives for defects in this film has been checked against measurements. Against six measured amorphous oxides with Sn or Mg, HSE06's gaps were on average 31% too narrow, and HISS's and DD-PBE0's 12 and 15% off (root mean squares). What follows is of the same method in oxides of In, Ga and Zn alone. We found no measured thermodynamic level or formation energy of this defect in an amorphous film, so those and their trends with composition are unchecked. r²SCAN and HSE06 make H a shallow donor in crystalline ZnO, In₂O₃ and β-Ga₂O₃, as H or muonium is observed to be, while DD-PBE0 and HISS put its (+1/−1) level 0.3 eV under β-Ga₂O₃'s conduction edge. In dense amorphous InGaZnO₄ each method makes the lowest H⁺ stabler than the lowest H⁻ up to the conduction edge, in all eight cells, and in HSE06 no neutral atom was stable at any of 58 sites, as measured carriers and muons imply. A hydroxyl beside two trapped electrons, which was searched after that check, is stabler than the cell's lowest H⁺ at the edge in one of them in DD-PBE0 and HISS, and in none in r²SCAN or HSE06. With no bar set, H⁻'s filled level there (at the 50 or so sites where it stood out from the valence band) was on average 27% shallower in HSE06 than a measured state that grows with H but may be OH's, and 3 to 6% deeper in HISS and DD-PBE0. Five of hydrogen's harmonic wavenumbers in crystalline ZnO and In₂O₃ were 5.3% from measured ones in r²SCAN (root mean square, with the stretches' anharmonicity taken out), which just misses our bar of 5%. HSE06's gap of amorphous InGaZnO₄ is 21% under measured ones, and DD-PBE0's and HISS's are 8 to 9% over."], "members": [{"member": "cell 1, site 112", "note": "Its trapped form is shallow in r²SCAN.", "r²SCAN": 0.79, "HSE06": 0.69, "DD-PBE0": 0.4, "HISS": 0.49}, {"member": "cell 1, site 89", "note": "Its trapped form is shallow in r²SCAN.", "r²SCAN": 0.95, "HSE06": 0.85, "DD-PBE0": 0.56, "HISS": 0.63, "HSE06, relaxed": 0.81}, {"member": "cell 2, site 135", "r²SCAN": 0.3, "HSE06": 0.06, "DD-PBE0": -0.23, "HISS": -0.3, "HSE06, relaxed": 0.02}, {"member": "cell 2, site 79", "r²SCAN": 0.71, "HSE06": 0.61, "HISS": 0.43, "HSE06, relaxed": 0.58}, {"member": "cell 3, site 83", "r²SCAN": 0.91, "HSE06": 0.81, "DD-PBE0": 0.52, "HISS": 0.6, "HSE06, relaxed": 0.77}, {"member": "cell 3, site 96", "r²SCAN": 0.75, "HSE06": 0.57, "DD-PBE0": 0.27, "HISS": 0.28, "HSE06, relaxed": 0.54}, {"member": "cell 4, site 104", "note": "Its trapped form is shallow in r²SCAN.", "r²SCAN": 0.68, "HSE06": 0.45, "DD-PBE0": 0.16, "HISS": 0.12}, {"member": "cell 4, site 93", "r²SCAN": 0.6, "HSE06": 0.42, "DD-PBE0": 0.12, "HISS": 0.16, "HSE06, relaxed": 0.38}, {"member": "cell 5, site 84", "note": "Its trapped form is shallow in r²SCAN.", "r²SCAN": 0.68, "HSE06": 0.67, "DD-PBE0": 0.36, "HISS": 0.55}, {"member": "cell 5, site 95", "r²SCAN": 0.66, "HSE06": 0.45, "DD-PBE0": 0.16, "HISS": 0.22}, {"member": "cell 6, site 114", "note": "Its trapped form is shallow in r²SCAN.", "r²SCAN": 0.84, "HSE06": 0.76, "DD-PBE0": 0.47, "HISS": 0.59, "HSE06, relaxed": 0.72}, {"member": "cell 6, site 76", "r²SCAN": 1.55, "HSE06": 1.3, "DD-PBE0": 1.01, "HISS": 0.97, "HSE06, relaxed": 1.27}]}, {"quantity": "the level (+1/−1) from the conduction edge once each charge has made the most downhill of its lowest few hops, if any, in eV", "methods_and_checks": ["Plane-wave PAW DFT, in periodic amorphous cells of 52 to 72 metal atoms that a learned potential quenched and r²SCAN relaxed. r²SCAN found the structures, and the hybrids are single points there. DD-PBE0 has 1/ε∞ of exact exchange, and HISS is a double range-separated hybrid. \"HSE06, relaxed\" is no single point, but has each structure converged again in HSE06. At each charge DFT relaxed starting structures about the site, and for a full shell that stayed there a learned potential proposed more. The lowest form at the site was taken, which needn't be the lowest in the cell. Where hops were searched, it then settled, step by step, into any lower minimum that it reaches with its electrons kept, either over less than 0.2 eV or, if that minimum is no hop away, by a way no higher than its lowest hop. Values are for the settled form unless they say otherwise. H was searched throughout one sphere, of radius 3.5 Å about an O, so its forms lie at different places. At +1 it's a hydroxyl. At −1 it was searched as H⁻ on metal, and separately as a hydroxyl beside two electrons that metals trap within 4.2 Å of the H, and a level takes the lower of those in each method unless it says otherwise. That second search mostly began by drawing two metals together as the O between them made way, or by making room for a lone pair on any Sn, Sb or Ge. It had no learned potential, hops or settling, so how fast its form arises is unknown, and charge 0 wasn't started from it. A formation energy has the Fermi level at the conduction edge, counts O from ½O₂ and H from ½H₂ at rest, and has Kumagai and Oba's correction for a charge's images. A level (q/q′) is the Fermi level at which those charges tie. Levels are counted from the same method's conduction edge in the perfect cell, with its atoms at rest, so a negative one is in the gap and a positive one in the band. A site that has no such form, as one that traps nothing, has no value. A random sample of defects was repeated, across some tens of amorphous oxides of In or Sn with various other cations. From each method's conduction edge, 136 levels lay on average 0.53 eV higher in r²SCAN than in the RPA with G₀W₀'s edge, and 0.38 higher in HSE06 (20 and 14% of G₀W₀'s gap). DD-PBE0's and HISS's differed from the RPA's by 2 and 4% of it (root mean squares), though their gaps are 19 and 23% wider. None of those was a one-electron level, or that of a hydroxyl's own search. Shallow forms may ionise in a larger cell. Nothing that this method gives for defects in this film has been checked against measurements. Against six measured amorphous oxides with Sn or Mg, HSE06's gaps were on average 31% too narrow, and HISS's and DD-PBE0's 12 and 15% off (root mean squares). What follows is of the same method in oxides of In, Ga and Zn alone. We found no measured thermodynamic level or formation energy of this defect in an amorphous film, so those and their trends with composition are unchecked. r²SCAN and HSE06 make H a shallow donor in crystalline ZnO, In₂O₃ and β-Ga₂O₃, as H or muonium is observed to be, while DD-PBE0 and HISS put its (+1/−1) level 0.3 eV under β-Ga₂O₃'s conduction edge. In dense amorphous InGaZnO₄ each method makes the lowest H⁺ stabler than the lowest H⁻ up to the conduction edge, in all eight cells, and in HSE06 no neutral atom was stable at any of 58 sites, as measured carriers and muons imply. A hydroxyl beside two trapped electrons, which was searched after that check, is stabler than the cell's lowest H⁺ at the edge in one of them in DD-PBE0 and HISS, and in none in r²SCAN or HSE06. With no bar set, H⁻'s filled level there (at the 50 or so sites where it stood out from the valence band) was on average 27% shallower in HSE06 than a measured state that grows with H but may be OH's, and 3 to 6% deeper in HISS and DD-PBE0. Five of hydrogen's harmonic wavenumbers in crystalline ZnO and In₂O₃ were 5.3% from measured ones in r²SCAN (root mean square, with the stretches' anharmonicity taken out), which just misses our bar of 5%. HSE06's gap of amorphous InGaZnO₄ is 21% under measured ones, and DD-PBE0's and HISS's are 8 to 9% over."], "members": [{"member": "cell 1, site 112", "note": "Its trapped form is shallow in r²SCAN.", "r²SCAN": 0.79, "HSE06": 0.69, "DD-PBE0": 0.4, "HISS": 0.49}, {"member": "cell 1, site 89", "note": "Its trapped form is shallow in r²SCAN.", "r²SCAN": 0.95, "HSE06": 0.85, "DD-PBE0": 0.56, "HISS": 0.63, "HSE06, relaxed": 0.81}, {"member": "cell 2, site 135", "r²SCAN": 0.3, "HSE06": 0.06, "DD-PBE0": -0.23, "HISS": -0.3, "HSE06, relaxed": 0.02}, {"member": "cell 2, site 79", "r²SCAN": 0.71, "HSE06": 0.61, "HISS": 0.43, "HSE06, relaxed": 0.58}, {"member": "cell 3, site 83", "r²SCAN": 0.76, "HSE06": 0.63, "DD-PBE0": 0.33, "HISS": 0.43, "HSE06, relaxed": 0.6}, {"member": "cell 3, site 96", "r²SCAN": 0.75, "HSE06": 0.57, "DD-PBE0": 0.27, "HISS": 0.28, "HSE06, relaxed": 0.54}, {"member": "cell 4, site 104", "note": "Its trapped form is shallow in r²SCAN.", "r²SCAN": 0.68, "HSE06": 0.45, "DD-PBE0": 0.16, "HISS": 0.12}, {"member": "cell 4, site 93", "r²SCAN": 0.68, "HSE06": 0.47, "DD-PBE0": 0.18, "HISS": 0.18, "HSE06, relaxed": 0.43}, {"member": "cell 5, site 84", "note": "Its trapped form is shallow in r²SCAN.", "r²SCAN": 0.68, "HSE06": 0.67, "DD-PBE0": 0.36, "HISS": 0.55}, {"member": "cell 5, site 95", "r²SCAN": 0.76, "HSE06": 0.52, "DD-PBE0": 0.23, "HISS": 0.29}, {"member": "cell 6, site 114", "note": "Its trapped form is shallow in r²SCAN.", "r²SCAN": 1.0, "HSE06": 0.92, "DD-PBE0": 0.62, "HISS": 0.74, "HSE06, relaxed": 0.88}, {"member": "cell 6, site 76", "r²SCAN": 1.51, "HSE06": 1.3, "DD-PBE0": 1.01, "HISS": 0.97, "HSE06, relaxed": 1.27}]}, {"quantity": "the formation energy at charge +1, in eV", "methods_and_checks": ["Plane-wave PAW DFT, in periodic amorphous cells of 52 to 72 metal atoms that a learned potential quenched and r²SCAN relaxed. r²SCAN found the structures, and the hybrids are single points there. DD-PBE0 has 1/ε∞ of exact exchange, and HISS is a double range-separated hybrid. \"HSE06, relaxed\" is no single point, but has each structure converged again in HSE06. At each charge DFT relaxed starting structures about the site, and for a full shell that stayed there a learned potential proposed more. The lowest form at the site was taken, which needn't be the lowest in the cell. Where hops were searched, it then settled, step by step, into any lower minimum that it reaches with its electrons kept, either over less than 0.2 eV or, if that minimum is no hop away, by a way no higher than its lowest hop. Values are for the settled form unless they say otherwise. H was searched throughout one sphere, of radius 3.5 Å about an O, so its forms lie at different places. At +1 it's a hydroxyl. At −1 it was searched as H⁻ on metal, and separately as a hydroxyl beside two electrons that metals trap within 4.2 Å of the H, and a level takes the lower of those in each method unless it says otherwise. That second search mostly began by drawing two metals together as the O between them made way, or by making room for a lone pair on any Sn, Sb or Ge. It had no learned potential, hops or settling, so how fast its form arises is unknown, and charge 0 wasn't started from it. A formation energy has the Fermi level at the conduction edge, counts O from ½O₂ and H from ½H₂ at rest, and has Kumagai and Oba's correction for a charge's images. A level (q/q′) is the Fermi level at which those charges tie. Levels are counted from the same method's conduction edge in the perfect cell, with its atoms at rest, so a negative one is in the gap and a positive one in the band. A site that has no such form, as one that traps nothing, has no value. A random sample of defects was repeated, across some tens of amorphous oxides of In or Sn with various other cations. From each method's conduction edge, 136 levels lay on average 0.53 eV higher in r²SCAN than in the RPA with G₀W₀'s edge, and 0.38 higher in HSE06 (20 and 14% of G₀W₀'s gap). DD-PBE0's and HISS's differed from the RPA's by 2 and 4% of it (root mean squares), though their gaps are 19 and 23% wider. None of those was a one-electron level, or that of a hydroxyl's own search. Shallow forms may ionise in a larger cell. Nothing that this method gives for defects in this film has been checked against measurements. Against six measured amorphous oxides with Sn or Mg, HSE06's gaps were on average 31% too narrow, and HISS's and DD-PBE0's 12 and 15% off (root mean squares). What follows is of the same method in oxides of In, Ga and Zn alone. We found no measured thermodynamic level or formation energy of this defect in an amorphous film, so those and their trends with composition are unchecked. r²SCAN and HSE06 make H a shallow donor in crystalline ZnO, In₂O₃ and β-Ga₂O₃, as H or muonium is observed to be, while DD-PBE0 and HISS put its (+1/−1) level 0.3 eV under β-Ga₂O₃'s conduction edge. In dense amorphous InGaZnO₄ each method makes the lowest H⁺ stabler than the lowest H⁻ up to the conduction edge, in all eight cells, and in HSE06 no neutral atom was stable at any of 58 sites, as measured carriers and muons imply. A hydroxyl beside two trapped electrons, which was searched after that check, is stabler than the cell's lowest H⁺ at the edge in one of them in DD-PBE0 and HISS, and in none in r²SCAN or HSE06. With no bar set, H⁻'s filled level there (at the 50 or so sites where it stood out from the valence band) was on average 27% shallower in HSE06 than a measured state that grows with H but may be OH's, and 3 to 6% deeper in HISS and DD-PBE0. Five of hydrogen's harmonic wavenumbers in crystalline ZnO and In₂O₃ were 5.3% from measured ones in r²SCAN (root mean square, with the stretches' anharmonicity taken out), which just misses our bar of 5%. HSE06's gap of amorphous InGaZnO₄ is 21% under measured ones, and DD-PBE0's and HISS's are 8 to 9% over."], "members": [{"member": "cell 1, site 112", "note": "Its own metals are In3.", "r²SCAN": -0.68, "HSE06": -0.62, "HISS": -0.38, "HSE06, relaxed": -0.59}, {"member": "cell 1, site 89", "note": "Its own metals are In3.", "r²SCAN": -1.03, "HSE06": -1.01, "DD-PBE0": -0.71, "HISS": -0.77, "HSE06, relaxed": -0.98}, {"member": "cell 2, site 135", "note": "Its own metals are In2La.", "r²SCAN": -0.77, "HSE06": -0.5, "DD-PBE0": -0.22, "HISS": -0.06, "HSE06, relaxed": -0.46}, {"member": "cell 2, site 79", "note": "Its own metals are In3La.", "r²SCAN": -0.99, "HSE06": -0.9, "DD-PBE0": -0.61, "HISS": -0.7, "HSE06, relaxed": -0.87}, {"member": "cell 3, site 83", "note": "Its own metals are In2La2.", "r²SCAN": -1.13, "HSE06": -1.07, "DD-PBE0": -0.77, "HISS": -0.84, "HSE06, relaxed": -1.03}, {"member": "cell 3, site 96", "note": "Its own metals are In2La2.", "r²SCAN": -0.78, "HSE06": -0.67, "DD-PBE0": -0.38, "HISS": -0.38, "HSE06, relaxed": -0.64}, {"member": "cell 4, site 104", "note": "Its own metals are In2La.", "r²SCAN": -0.67, "HSE06": -0.53, "DD-PBE0": -0.24, "HISS": -0.16}, {"member": "cell 4, site 93", "note": "Its own metals are In3.", "r²SCAN": -0.5, "HSE06": -0.43, "DD-PBE0": -0.13, "HISS": -0.19, "HSE06, relaxed": -0.39}, {"member": "cell 5, site 84", "note": "Its own metals are In2La.", "r²SCAN": -0.91, "HSE06": -1.1, "DD-PBE0": -0.79, "HISS": -1.09, "HSE06, relaxed": -1.07}, {"member": "cell 5, site 95", "note": "Its own metals are In3.", "r²SCAN": -0.7, "DD-PBE0": -0.35, "HISS": -0.41, "HSE06, relaxed": -0.62}, {"member": "cell 6, site 114", "note": "Its own metals are InLa.", "r²SCAN": -0.73, "HSE06": -0.68, "DD-PBE0": -0.39, "HISS": -0.46, "HSE06, relaxed": -0.66}, {"member": "cell 6, site 76", "note": "Its own metals are In3.", "r²SCAN": -1.49, "HSE06": -1.42, "DD-PBE0": -1.13, "HISS": -1.18, "HSE06, relaxed": -1.4}]}, {"quantity": "the formation energy at charge −1, in eV", "methods_and_checks": ["Plane-wave PAW DFT, in periodic amorphous cells of 52 to 72 metal atoms that a learned potential quenched and r²SCAN relaxed. r²SCAN found the structures, and the hybrids are single points there. DD-PBE0 has 1/ε∞ of exact exchange, and HISS is a double range-separated hybrid. \"HSE06, relaxed\" is no single point, but has each structure converged again in HSE06. At each charge DFT relaxed starting structures about the site, and for a full shell that stayed there a learned potential proposed more. The lowest form at the site was taken, which needn't be the lowest in the cell. Where hops were searched, it then settled, step by step, into any lower minimum that it reaches with its electrons kept, either over less than 0.2 eV or, if that minimum is no hop away, by a way no higher than its lowest hop. Values are for the settled form unless they say otherwise. H was searched throughout one sphere, of radius 3.5 Å about an O, so its forms lie at different places. At +1 it's a hydroxyl. At −1 it was searched as H⁻ on metal, and separately as a hydroxyl beside two electrons that metals trap within 4.2 Å of the H, and a level takes the lower of those in each method unless it says otherwise. That second search mostly began by drawing two metals together as the O between them made way, or by making room for a lone pair on any Sn, Sb or Ge. It had no learned potential, hops or settling, so how fast its form arises is unknown, and charge 0 wasn't started from it. A formation energy has the Fermi level at the conduction edge, counts O from ½O₂ and H from ½H₂ at rest, and has Kumagai and Oba's correction for a charge's images. A level (q/q′) is the Fermi level at which those charges tie. Levels are counted from the same method's conduction edge in the perfect cell, with its atoms at rest, so a negative one is in the gap and a positive one in the band. A site that has no such form, as one that traps nothing, has no value. A random sample of defects was repeated, across some tens of amorphous oxides of In or Sn with various other cations. From each method's conduction edge, 136 levels lay on average 0.53 eV higher in r²SCAN than in the RPA with G₀W₀'s edge, and 0.38 higher in HSE06 (20 and 14% of G₀W₀'s gap). DD-PBE0's and HISS's differed from the RPA's by 2 and 4% of it (root mean squares), though their gaps are 19 and 23% wider. None of those was a one-electron level, or that of a hydroxyl's own search. Shallow forms may ionise in a larger cell. Nothing that this method gives for defects in this film has been checked against measurements. Against six measured amorphous oxides with Sn or Mg, HSE06's gaps were on average 31% too narrow, and HISS's and DD-PBE0's 12 and 15% off (root mean squares). What follows is of the same method in oxides of In, Ga and Zn alone. We found no measured thermodynamic level or formation energy of this defect in an amorphous film, so those and their trends with composition are unchecked. r²SCAN and HSE06 make H a shallow donor in crystalline ZnO, In₂O₃ and β-Ga₂O₃, as H or muonium is observed to be, while DD-PBE0 and HISS put its (+1/−1) level 0.3 eV under β-Ga₂O₃'s conduction edge. In dense amorphous InGaZnO₄ each method makes the lowest H⁺ stabler than the lowest H⁻ up to the conduction edge, in all eight cells, and in HSE06 no neutral atom was stable at any of 58 sites, as measured carriers and muons imply. A hydroxyl beside two trapped electrons, which was searched after that check, is stabler than the cell's lowest H⁺ at the edge in one of them in DD-PBE0 and HISS, and in none in r²SCAN or HSE06. With no bar set, H⁻'s filled level there (at the 50 or so sites where it stood out from the valence band) was on average 27% shallower in HSE06 than a measured state that grows with H but may be OH's, and 3 to 6% deeper in HISS and DD-PBE0. Five of hydrogen's harmonic wavenumbers in crystalline ZnO and In₂O₃ were 5.3% from measured ones in r²SCAN (root mean square, with the stretches' anharmonicity taken out), which just misses our bar of 5%. HSE06's gap of amorphous InGaZnO₄ is 21% under measured ones, and DD-PBE0's and HISS's are 8 to 9% over."], "members": [{"member": "cell 1, site 112", "note": "Its trapped form is shallow in r²SCAN.", "r²SCAN": 0.9, "HSE06": 0.76, "DD-PBE0": 0.47, "HISS": 0.61, "HSE06, relaxed": 0.71}, {"member": "cell 1, site 89", "note": "Its trapped form is shallow in r²SCAN.", "r²SCAN": 0.86, "HSE06": 0.69, "DD-PBE0": 0.4, "HISS": 0.5, "HSE06, relaxed": 0.64}, {"member": "cell 2, site 135", "r²SCAN": -0.17, "HSE06": -0.38, "DD-PBE0": -0.67, "HISS": -0.66, "HSE06, relaxed": -0.42}, {"member": "cell 2, site 79", "r²SCAN": 0.43, "DD-PBE0": 0.03, "HISS": 0.17, "HSE06, relaxed": 0.29}, {"member": "cell 3, site 83", "r²SCAN": 0.69, "HSE06": 0.56, "DD-PBE0": 0.26, "HISS": 0.35, "HSE06, relaxed": 0.52}, {"member": "cell 3, site 96", "r²SCAN": 0.72, "HSE06": 0.46, "DD-PBE0": 0.17, "HISS": 0.17, "HSE06, relaxed": 0.44}, {"member": "cell 4, site 104", "note": "Its trapped form is shallow in r²SCAN.", "r²SCAN": 0.69, "HSE06": 0.36, "DD-PBE0": 0.08, "HISS": 0.08, "HSE06, relaxed": 0.3}, {"member": "cell 4, site 93", "r²SCAN": 0.69, "HSE06": 0.41, "DD-PBE0": 0.11, "HISS": 0.14, "HSE06, relaxed": 0.36}, {"member": "cell 5, site 84", "note": "Its trapped form is shallow in r²SCAN.", "r²SCAN": 0.45, "HSE06": 0.23, "DD-PBE0": -0.06, "HISS": 0.02}, {"member": "cell 5, site 95", "r²SCAN": 0.62, "HSE06": 0.26, "DD-PBE0": -0.03, "HISS": 0.03}, {"member": "cell 6, site 114", "note": "Its trapped form is shallow in r²SCAN.", "r²SCAN": 0.95, "HSE06": 0.84, "DD-PBE0": 0.54, "HISS": 0.72, "HSE06, relaxed": 0.79}, {"member": "cell 6, site 76", "r²SCAN": 1.62, "HSE06": 1.18, "DD-PBE0": 0.9, "HISS": 0.76, "HSE06, relaxed": 1.15}]}, {"quantity": "the level (+1/−1) from the conduction edge with H⁻ alone at −1, in eV", "methods_and_checks": ["Plane-wave PAW DFT, in periodic amorphous cells of 52 to 72 metal atoms that a learned potential quenched and r²SCAN relaxed. r²SCAN found the structures, and the hybrids are single points there. DD-PBE0 has 1/ε∞ of exact exchange, and HISS is a double range-separated hybrid. \"HSE06, relaxed\" is no single point, but has each structure converged again in HSE06. At each charge DFT relaxed starting structures about the site, and for a full shell that stayed there a learned potential proposed more. The lowest form at the site was taken, which needn't be the lowest in the cell. Where hops were searched, it then settled, step by step, into any lower minimum that it reaches with its electrons kept, either over less than 0.2 eV or, if that minimum is no hop away, by a way no higher than its lowest hop. Values are for the settled form unless they say otherwise. H was searched throughout one sphere, of radius 3.5 Å about an O, so its forms lie at different places. At +1 it's a hydroxyl. At −1 it was searched as H⁻ on metal, and separately as a hydroxyl beside two electrons that metals trap within 4.2 Å of the H, and a level takes the lower of those in each method unless it says otherwise. That second search mostly began by drawing two metals together as the O between them made way, or by making room for a lone pair on any Sn, Sb or Ge. It had no learned potential, hops or settling, so how fast its form arises is unknown, and charge 0 wasn't started from it. A formation energy has the Fermi level at the conduction edge, counts O from ½O₂ and H from ½H₂ at rest, and has Kumagai and Oba's correction for a charge's images. A level (q/q′) is the Fermi level at which those charges tie. Levels are counted from the same method's conduction edge in the perfect cell, with its atoms at rest, so a negative one is in the gap and a positive one in the band. A site that has no such form, as one that traps nothing, has no value. A random sample of defects was repeated, across some tens of amorphous oxides of In or Sn with various other cations. From each method's conduction edge, 136 levels lay on average 0.53 eV higher in r²SCAN than in the RPA with G₀W₀'s edge, and 0.38 higher in HSE06 (20 and 14% of G₀W₀'s gap). DD-PBE0's and HISS's differed from the RPA's by 2 and 4% of it (root mean squares), though their gaps are 19 and 23% wider. None of those was a one-electron level, or that of a hydroxyl's own search. Shallow forms may ionise in a larger cell. Nothing that this method gives for defects in this film has been checked against measurements. Against six measured amorphous oxides with Sn or Mg, HSE06's gaps were on average 31% too narrow, and HISS's and DD-PBE0's 12 and 15% off (root mean squares). What follows is of the same method in oxides of In, Ga and Zn alone. We found no measured thermodynamic level or formation energy of this defect in an amorphous film, so those and their trends with composition are unchecked. r²SCAN and HSE06 make H a shallow donor in crystalline ZnO, In₂O₃ and β-Ga₂O₃, as H or muonium is observed to be, while DD-PBE0 and HISS put its (+1/−1) level 0.3 eV under β-Ga₂O₃'s conduction edge. In dense amorphous InGaZnO₄ each method makes the lowest H⁺ stabler than the lowest H⁻ up to the conduction edge, in all eight cells, and in HSE06 no neutral atom was stable at any of 58 sites, as measured carriers and muons imply. A hydroxyl beside two trapped electrons, which was searched after that check, is stabler than the cell's lowest H⁺ at the edge in one of them in DD-PBE0 and HISS, and in none in r²SCAN or HSE06. With no bar set, H⁻'s filled level there (at the 50 or so sites where it stood out from the valence band) was on average 27% shallower in HSE06 than a measured state that grows with H but may be OH's, and 3 to 6% deeper in HISS and DD-PBE0. Five of hydrogen's harmonic wavenumbers in crystalline ZnO and In₂O₃ were 5.3% from measured ones in r²SCAN (root mean square, with the stretches' anharmonicity taken out), which just misses our bar of 5%. HSE06's gap of amorphous InGaZnO₄ is 21% under measured ones, and DD-PBE0's and HISS's are 8 to 9% over."], "members": [{"member": "cell 1, site 112", "r²SCAN": 1.14, "HSE06": 1.02, "DD-PBE0": 0.72, "HISS": 0.74, "HSE06, relaxed": 0.99}, {"member": "cell 1, site 89", "r²SCAN": 1.45, "HSE06": 1.37, "DD-PBE0": 1.07, "HISS": 1.11, "HSE06, relaxed": 1.34}, {"member": "cell 2, site 135", "r²SCAN": 0.8, "HSE06": 0.67, "DD-PBE0": 0.38, "HISS": 0.31, "HSE06, relaxed": 0.62}, {"member": "cell 2, site 79", "r²SCAN": 0.82, "HSE06": 0.73, "DD-PBE0": 0.43, "HISS": 0.45, "HSE06, relaxed": 0.7}, {"member": "cell 3, site 83", "r²SCAN": 1.23, "HSE06": 1.15, "DD-PBE0": 0.85, "HISS": 0.87, "HSE06, relaxed": 1.12}, {"member": "cell 3, site 96", "r²SCAN": 1.03, "HSE06": 0.93, "DD-PBE0": 0.63, "HISS": 0.59, "HSE06, relaxed": 0.89}, {"member": "cell 4, site 104", "r²SCAN": 1.04, "HSE06": 0.94, "DD-PBE0": 0.64, "HISS": 0.61}, {"member": "cell 4, site 93", "r²SCAN": 0.94, "HSE06": 0.85, "DD-PBE0": 0.55, "HISS": 0.6, "HSE06, relaxed": 0.81}, {"member": "cell 5, site 84", "r²SCAN": 0.97, "HSE06": 1.03, "DD-PBE0": 0.72, "HISS": 0.85, "HSE06, relaxed": 1.0}, {"member": "cell 5, site 95", "r²SCAN": 0.81, "HSE06": 0.73, "DD-PBE0": 0.43, "HISS": 0.46, "HSE06, relaxed": 0.71}, {"member": "cell 6, site 114", "r²SCAN": 1.0, "HSE06": 0.95, "HISS": 0.69, "HSE06, relaxed": 0.9}, {"member": "cell 6, site 76", "r²SCAN": 1.62, "HSE06": 1.55, "DD-PBE0": 1.26, "HISS": 1.29, "HSE06, relaxed": 1.53}]}, {"quantity": "the formation energy at charge −1 with H⁻ alone, in eV", "methods_and_checks": ["Plane-wave PAW DFT, in periodic amorphous cells of 52 to 72 metal atoms that a learned potential quenched and r²SCAN relaxed. r²SCAN found the structures, and the hybrids are single points there. DD-PBE0 has 1/ε∞ of exact exchange, and HISS is a double range-separated hybrid. \"HSE06, relaxed\" is no single point, but has each structure converged again in HSE06. At each charge DFT relaxed starting structures about the site, and for a full shell that stayed there a learned potential proposed more. The lowest form at the site was taken, which needn't be the lowest in the cell. Where hops were searched, it then settled, step by step, into any lower minimum that it reaches with its electrons kept, either over less than 0.2 eV or, if that minimum is no hop away, by a way no higher than its lowest hop. Values are for the settled form unless they say otherwise. H was searched throughout one sphere, of radius 3.5 Å about an O, so its forms lie at different places. At +1 it's a hydroxyl. At −1 it was searched as H⁻ on metal, and separately as a hydroxyl beside two electrons that metals trap within 4.2 Å of the H, and a level takes the lower of those in each method unless it says otherwise. That second search mostly began by drawing two metals together as the O between them made way, or by making room for a lone pair on any Sn, Sb or Ge. It had no learned potential, hops or settling, so how fast its form arises is unknown, and charge 0 wasn't started from it. A formation energy has the Fermi level at the conduction edge, counts O from ½O₂ and H from ½H₂ at rest, and has Kumagai and Oba's correction for a charge's images. A level (q/q′) is the Fermi level at which those charges tie. Levels are counted from the same method's conduction edge in the perfect cell, with its atoms at rest, so a negative one is in the gap and a positive one in the band. A site that has no such form, as one that traps nothing, has no value. A random sample of defects was repeated, across some tens of amorphous oxides of In or Sn with various other cations. From each method's conduction edge, 136 levels lay on average 0.53 eV higher in r²SCAN than in the RPA with G₀W₀'s edge, and 0.38 higher in HSE06 (20 and 14% of G₀W₀'s gap). DD-PBE0's and HISS's differed from the RPA's by 2 and 4% of it (root mean squares), though their gaps are 19 and 23% wider. None of those was a one-electron level, or that of a hydroxyl's own search. Shallow forms may ionise in a larger cell. Nothing that this method gives for defects in this film has been checked against measurements. Against six measured amorphous oxides with Sn or Mg, HSE06's gaps were on average 31% too narrow, and HISS's and DD-PBE0's 12 and 15% off (root mean squares). What follows is of the same method in oxides of In, Ga and Zn alone. We found no measured thermodynamic level or formation energy of this defect in an amorphous film, so those and their trends with composition are unchecked. r²SCAN and HSE06 make H a shallow donor in crystalline ZnO, In₂O₃ and β-Ga₂O₃, as H or muonium is observed to be, while DD-PBE0 and HISS put its (+1/−1) level 0.3 eV under β-Ga₂O₃'s conduction edge. In dense amorphous InGaZnO₄ each method makes the lowest H⁺ stabler than the lowest H⁻ up to the conduction edge, in all eight cells, and in HSE06 no neutral atom was stable at any of 58 sites, as measured carriers and muons imply. A hydroxyl beside two trapped electrons, which was searched after that check, is stabler than the cell's lowest H⁺ at the edge in one of them in DD-PBE0 and HISS, and in none in r²SCAN or HSE06. With no bar set, H⁻'s filled level there (at the 50 or so sites where it stood out from the valence band) was on average 27% shallower in HSE06 than a measured state that grows with H but may be OH's, and 3 to 6% deeper in HISS and DD-PBE0. Five of hydrogen's harmonic wavenumbers in crystalline ZnO and In₂O₃ were 5.3% from measured ones in r²SCAN (root mean square, with the stretches' anharmonicity taken out), which just misses our bar of 5%. HSE06's gap of amorphous InGaZnO₄ is 21% under measured ones, and DD-PBE0's and HISS's are 8 to 9% over."], "members": [{"member": "cell 1, site 112", "note": "Its own metals are In3.", "r²SCAN": 1.59, "HSE06": 1.42, "DD-PBE0": 1.13, "HISS": 1.1, "HSE06, relaxed": 1.39}, {"member": "cell 1, site 89", "note": "Its own metals are In2.", "r²SCAN": 1.87, "HSE06": 1.73, "DD-PBE0": 1.43, "HISS": 1.45, "HSE06, relaxed": 1.69}, {"member": "cell 2, site 135", "note": "Its own metals are In2La.", "r²SCAN": 0.82, "HSE06": 0.84, "DD-PBE0": 0.53, "HISS": 0.55, "HSE06, relaxed": 0.79}, {"member": "cell 2, site 79", "note": "Its own metals are In.", "HSE06": 0.56, "DD-PBE0": 0.25, "HISS": 0.21, "HSE06, relaxed": 0.52}, {"member": "cell 3, site 83", "note": "Its own metals are In2.", "r²SCAN": 1.32, "HSE06": 1.24, "DD-PBE0": 0.93, "HISS": 0.9, "HSE06, relaxed": 1.21}, {"member": "cell 3, site 96", "note": "Its own metals are In2La.", "r²SCAN": 1.27, "HSE06": 1.19, "DD-PBE0": 0.88, "HISS": 0.79, "HSE06, relaxed": 1.14}, {"member": "cell 4, site 104", "note": "Its own metals are In2.", "r²SCAN": 1.4, "HSE06": 1.34, "DD-PBE0": 1.04, "HISS": 1.07, "HSE06, relaxed": 1.25}, {"member": "cell 4, site 93", "note": "Its own metals are In3.", "r²SCAN": 1.37, "HSE06": 1.27, "DD-PBE0": 0.98, "HISS": 1.02, "HSE06, relaxed": 1.22}, {"member": "cell 5, site 84", "note": "Its own metals are In2.", "r²SCAN": 1.03, "HSE06": 0.96, "HISS": 0.62, "HSE06, relaxed": 0.93}, {"member": "cell 5, site 95", "note": "Its own metals are In2.", "r²SCAN": 0.91, "HSE06": 0.82, "DD-PBE0": 0.52, "HISS": 0.51, "HSE06, relaxed": 0.8}, {"member": "cell 6, site 114", "note": "Its own metals are In2La.", "r²SCAN": 1.27, "HSE06": 1.21, "DD-PBE0": 0.92, "HISS": 0.91, "HSE06, relaxed": 1.14}, {"member": "cell 6, site 76", "note": "Its own metals are In2La.", "r²SCAN": 1.76, "HSE06": 1.69, "DD-PBE0": 1.39, "HISS": 1.4, "HSE06, relaxed": 1.65}]}, {"quantity": "the energy at charge −1 of the hydroxyl beside trapped electrons, over H⁻'s, in eV", "methods_and_checks": ["Plane-wave PAW DFT, in periodic amorphous cells of 52 to 72 metal atoms that a learned potential quenched and r²SCAN relaxed. r²SCAN found the structures, and the hybrids are single points there. DD-PBE0 has 1/ε∞ of exact exchange, and HISS is a double range-separated hybrid. \"HSE06, relaxed\" is no single point, but has each structure converged again in HSE06. At each charge DFT relaxed starting structures about the site, and for a full shell that stayed there a learned potential proposed more. The lowest form at the site was taken, which needn't be the lowest in the cell. Where hops were searched, it then settled, step by step, into any lower minimum that it reaches with its electrons kept, either over less than 0.2 eV or, if that minimum is no hop away, by a way no higher than its lowest hop. Values are for the settled form unless they say otherwise. H was searched throughout one sphere, of radius 3.5 Å about an O, so its forms lie at different places. At +1 it's a hydroxyl. At −1 it was searched as H⁻ on metal, and separately as a hydroxyl beside two electrons that metals trap within 4.2 Å of the H, and a level takes the lower of those in each method unless it says otherwise. That second search mostly began by drawing two metals together as the O between them made way, or by making room for a lone pair on any Sn, Sb or Ge. It had no learned potential, hops or settling, so how fast its form arises is unknown, and charge 0 wasn't started from it. A formation energy has the Fermi level at the conduction edge, counts O from ½O₂ and H from ½H₂ at rest, and has Kumagai and Oba's correction for a charge's images. A level (q/q′) is the Fermi level at which those charges tie. Levels are counted from the same method's conduction edge in the perfect cell, with its atoms at rest, so a negative one is in the gap and a positive one in the band. A site that has no such form, as one that traps nothing, has no value. A random sample of defects was repeated, across some tens of amorphous oxides of In or Sn with various other cations. From each method's conduction edge, 136 levels lay on average 0.53 eV higher in r²SCAN than in the RPA with G₀W₀'s edge, and 0.38 higher in HSE06 (20 and 14% of G₀W₀'s gap). DD-PBE0's and HISS's differed from the RPA's by 2 and 4% of it (root mean squares), though their gaps are 19 and 23% wider. None of those was a one-electron level, or that of a hydroxyl's own search. Shallow forms may ionise in a larger cell. Nothing that this method gives for defects in this film has been checked against measurements. Against six measured amorphous oxides with Sn or Mg, HSE06's gaps were on average 31% too narrow, and HISS's and DD-PBE0's 12 and 15% off (root mean squares). What follows is of the same method in oxides of In, Ga and Zn alone. We found no measured thermodynamic level or formation energy of this defect in an amorphous film, so those and their trends with composition are unchecked. r²SCAN and HSE06 make H a shallow donor in crystalline ZnO, In₂O₃ and β-Ga₂O₃, as H or muonium is observed to be, while DD-PBE0 and HISS put its (+1/−1) level 0.3 eV under β-Ga₂O₃'s conduction edge. In dense amorphous InGaZnO₄ each method makes the lowest H⁺ stabler than the lowest H⁻ up to the conduction edge, in all eight cells, and in HSE06 no neutral atom was stable at any of 58 sites, as measured carriers and muons imply. A hydroxyl beside two trapped electrons, which was searched after that check, is stabler than the cell's lowest H⁺ at the edge in one of them in DD-PBE0 and HISS, and in none in r²SCAN or HSE06. With no bar set, H⁻'s filled level there (at the 50 or so sites where it stood out from the valence band) was on average 27% shallower in HSE06 than a measured state that grows with H but may be OH's, and 3 to 6% deeper in HISS and DD-PBE0. Five of hydrogen's harmonic wavenumbers in crystalline ZnO and In₂O₃ were 5.3% from measured ones in r²SCAN (root mean square, with the stretches' anharmonicity taken out), which just misses our bar of 5%. HSE06's gap of amorphous InGaZnO₄ is 21% under measured ones, and DD-PBE0's and HISS's are 8 to 9% over."], "members": [{"member": "cell 1, site 112", "note": "Its trapped form is shallow in r²SCAN.", "r²SCAN": -0.69, "DD-PBE0": -0.66, "HISS": -0.49, "HSE06, relaxed": -0.68}, {"member": "cell 1, site 89", "note": "Its trapped form is shallow in r²SCAN.", "r²SCAN": -1.01, "HSE06": -1.03, "DD-PBE0": -1.03, "HISS": -0.95, "HSE06, relaxed": -1.05}, {"member": "cell 2, site 135", "r²SCAN": -1.0, "HSE06": -1.21, "DD-PBE0": -1.21, "HISS": -1.21, "HSE06, relaxed": -1.21}, {"member": "cell 2, site 79", "r²SCAN": -0.22, "HSE06": -0.23, "DD-PBE0": -0.23, "HISS": -0.04, "HSE06, relaxed": -0.23}, {"member": "cell 3, site 83", "r²SCAN": -0.63, "HSE06": -0.68, "DD-PBE0": -0.67, "HISS": -0.54, "HSE06, relaxed": -0.7}, {"member": "cell 3, site 96", "r²SCAN": -0.55, "HSE06": -0.72, "DD-PBE0": -0.71, "HISS": -0.61, "HSE06, relaxed": -0.7}, {"member": "cell 4, site 104", "note": "Its trapped form is shallow in r²SCAN.", "r²SCAN": -0.71, "HSE06": -0.98, "DD-PBE0": -0.96, "HISS": -0.99, "HSE06, relaxed": -0.95}, {"member": "cell 4, site 93", "r²SCAN": -0.68, "HSE06": -0.87, "DD-PBE0": -0.86, "HISS": -0.88, "HSE06, relaxed": -0.86}, {"member": "cell 5, site 84", "note": "Its trapped form is shallow in r²SCAN.", "r²SCAN": -0.59, "HSE06": -0.73, "DD-PBE0": -0.71, "HISS": -0.6}, {"member": "cell 5, site 95", "r²SCAN": -0.29, "HSE06": -0.56, "DD-PBE0": -0.54, "HISS": -0.48}, {"member": "cell 6, site 114", "note": "Its trapped form is shallow in r²SCAN.", "r²SCAN": -0.31, "HSE06": -0.37, "DD-PBE0": -0.37, "HISS": -0.19, "HSE06, relaxed": -0.35}, {"member": "cell 6, site 76", "r²SCAN": -0.14, "HSE06": -0.51, "DD-PBE0": -0.49, "HISS": -0.64, "HSE06, relaxed": -0.5}]}, {"quantity": "the barrier of the lowest hop found at charge +1 (the proton moves to another O), in eV", "methods_and_checks": ["Plane-wave PAW DFT, in periodic amorphous cells of 52 to 72 metal atoms that a learned potential quenched and r²SCAN relaxed. r²SCAN found the structures, and the hybrids are single points there. DD-PBE0 has 1/ε∞ of exact exchange, and HISS is a double range-separated hybrid. \"HSE06, relaxed\" is no single point, but has each structure converged again in HSE06. At each charge DFT relaxed starting structures about the site, and for a full shell that stayed there a learned potential proposed more. The lowest form at the site was taken, which needn't be the lowest in the cell. Where hops were searched, it then settled, step by step, into any lower minimum that it reaches with its electrons kept, either over less than 0.2 eV or, if that minimum is no hop away, by a way no higher than its lowest hop. Values are for the settled form unless they say otherwise. H was searched throughout one sphere, of radius 3.5 Å about an O, so its forms lie at different places. At +1 it's a hydroxyl. At −1 it was searched as H⁻ on metal, and separately as a hydroxyl beside two electrons that metals trap within 4.2 Å of the H, and a level takes the lower of those in each method unless it says otherwise. That second search mostly began by drawing two metals together as the O between them made way, or by making room for a lone pair on any Sn, Sb or Ge. It had no learned potential, hops or settling, so how fast its form arises is unknown, and charge 0 wasn't started from it. A hop moves an O or H by over 1.5 Å to another site, or changes what an H is bonded to. It keeps any trapped electrons at every minimum and saddle on its way, and in r²SCAN has a barrier back of at least 0.15 eV. Its barrier is r²SCAN's highest saddle over the start, with no zero-point energy or correction for images. Where it has several, those within 0.1 eV of that one were tested too, and some lower ones, as where its prefactor is large. Its rate adds the waiting time over any of them that lengthens the wait by a quarter or more in some method. An untested one may still be the slowest. A rate is along that one way, and counts no time in any minimum but the start. A hop's end may fall further. A single hop may be undone, so these aren't the activation energies of diffusion. A hop is a site's lowest of its sort in r²SCAN, even where the defect would sooner ionise. A site has no value where none of that sort was converged, and may have none where its search suggests a lower one, so those that have one needn't be typical. Nor has it one in a method in which the hop is shallow, with a filled level at its start or a counted saddle over the conduction edge or within 0.3 eV of it. A random sample of defects was repeated, across some tens of amorphous oxides of In or Sn with various other cations. Against the RPA at the same structures, 227 barriers differed by 14% of their mean in r²SCAN, 8% in HSE06, 7% in DD-PBE0 and 18% in HISS (root mean squares). On average r²SCAN's were 7% lower, and HISS's 7% higher. The following tests are of the same methods in amorphous In–Ga–Zn oxides, and not in this film. Converged again in cells eight times as large, in r²SCAN at the lower cutoff, 61 barriers moved by 0.10 eV (root mean square; 12% of their mean), and most where the defect rearranges the film widely. Nine more had saddles whose filled level lay over r²SCAN's conduction edge or within 0.3 eV of it, and at least four of those ionised. Even with their electrons kept at the defect, the nine fell by 25% on average (17% in HSE06 at those structures), and two by over 75%. Nothing that this method gives for defects in this film has been checked against measurements. Against six measured amorphous oxides with Sn or Mg, HSE06's gaps were on average 31% too narrow, and HISS's and DD-PBE0's 12 and 15% off (root mean squares). What follows is of the same method in oxides of In, Ga and Zn alone. We found no measurement of single hops in a film, or of H⁻'s, so only H⁺'s long-range diffusion was tested. For H⁺ in crystalline In₂O₃, HSE06's diffusivity at 450 °C was 6 times the measured one, within our bar of 30 times, but its activation energy was 44% (0.21 eV) too high, which misses our bar of 25%. In amorphous InGaZnO₄, HSE06's diffusivity (a geometric mean of eight cells) was off from four measured ones by a factor of 12 (from the logarithms' root mean square), within the bar of 30, being about 12 times too low at 100 °C and 19 times too high at 400. Its activation energy was 54% (0.44 eV) over the slope through those four, which misses the bar of 25%, and the other methods' were 46 to 68% over. The search was widened after the first comparison, in which HSE06 had a factor of 14 and 61%. The four are from one study, by way of a later paper's figure, of films rich in H whose ratio we took to be 1:1:1, and don't lie on one line: deuterium's slope up to 200 °C is 0.89 eV, and H's from 300 °C is 1.29. In crystalline ZnO, where we set no bar as measured slopes disagree, HSE06's diffusivity at 300 °C was about 85 times two measured ones, which traps may lower. Models of films' anneals and transistors' drift that were built on like calculations have missed their tests against measurements."], "members": [{"member": "cell 1, site 112", "note": "Its own metals are In3.", "r²SCAN": 0.3, "HSE06": 0.31, "DD-PBE0": 0.31, "HISS": 0.33, "HSE06, relaxed": 0.31}, {"member": "cell 1, site 89", "note": "Its own metals are In3.", "r²SCAN": 0.39, "HSE06": 0.41, "DD-PBE0": 0.42, "HISS": 0.45, "HSE06, relaxed": 0.43}, {"member": "cell 2, site 135", "note": "Its own metals are In2La.", "r²SCAN": 0.53, "HSE06": 0.59, "DD-PBE0": 0.59, "HISS": 0.71}, {"member": "cell 3, site 83", "note": "Its own metals are In2La2.", "r²SCAN": 0.84, "HSE06": 0.82, "DD-PBE0": 0.82, "HSE06, relaxed": 0.81}, {"member": "cell 3, site 96", "note": "Its own metals are In2La2.", "r²SCAN": 0.98, "HSE06": 0.91, "DD-PBE0": 0.92, "HISS": 0.9, "HSE06, relaxed": 0.9}, {"member": "cell 4, site 104", "note": "Its own metals are In2La.", "r²SCAN": 0.78, "HSE06": 0.63, "DD-PBE0": 0.64, "HISS": 0.43}, {"member": "cell 4, site 93", "note": "Its own metals are In3.", "r²SCAN": 0.3, "HSE06": 0.3, "DD-PBE0": 0.29, "HISS": 0.29, "HSE06, relaxed": 0.29}, {"member": "cell 5, site 84", "note": "Its own metals are In2La.", "r²SCAN": 0.71, "HSE06": 0.94, "DD-PBE0": 0.93, "HISS": 1.2, "HSE06, relaxed": 0.96}, {"member": "cell 5, site 95", "note": "Its own metals are In3.", "r²SCAN": 0.61, "HSE06": 0.7, "DD-PBE0": 0.7, "HISS": 0.84, "HSE06, relaxed": 0.71}, {"member": "cell 6, site 114", "note": "Its own metals are InLa.", "r²SCAN": 0.58, "HSE06": 0.59, "DD-PBE0": 0.59, "HSE06, relaxed": 0.58}, {"member": "cell 6, site 76", "note": "Its own metals are In3.", "r²SCAN": 1.18, "HSE06": 1.18, "DD-PBE0": 1.18, "HISS": 1.17, "HSE06, relaxed": 1.17}]}, {"quantity": "the barrier of the lowest hop found at charge −1 (H moves among the metals), in eV", "methods_and_checks": ["Plane-wave PAW DFT, in periodic amorphous cells of 52 to 72 metal atoms that a learned potential quenched and r²SCAN relaxed. r²SCAN found the structures, and the hybrids are single points there. DD-PBE0 has 1/ε∞ of exact exchange, and HISS is a double range-separated hybrid. \"HSE06, relaxed\" is no single point, but has each structure converged again in HSE06. At each charge DFT relaxed starting structures about the site, and for a full shell that stayed there a learned potential proposed more. The lowest form at the site was taken, which needn't be the lowest in the cell. Where hops were searched, it then settled, step by step, into any lower minimum that it reaches with its electrons kept, either over less than 0.2 eV or, if that minimum is no hop away, by a way no higher than its lowest hop. Values are for the settled form unless they say otherwise. H was searched throughout one sphere, of radius 3.5 Å about an O, so its forms lie at different places. At +1 it's a hydroxyl. At −1 it was searched as H⁻ on metal, and separately as a hydroxyl beside two electrons that metals trap within 4.2 Å of the H, and a level takes the lower of those in each method unless it says otherwise. That second search mostly began by drawing two metals together as the O between them made way, or by making room for a lone pair on any Sn, Sb or Ge. It had no learned potential, hops or settling, so how fast its form arises is unknown, and charge 0 wasn't started from it. A hop moves an O or H by over 1.5 Å to another site, or changes what an H is bonded to. It keeps any trapped electrons at every minimum and saddle on its way, and in r²SCAN has a barrier back of at least 0.15 eV. Its barrier is r²SCAN's highest saddle over the start, with no zero-point energy or correction for images. Where it has several, those within 0.1 eV of that one were tested too, and some lower ones, as where its prefactor is large. Its rate adds the waiting time over any of them that lengthens the wait by a quarter or more in some method. An untested one may still be the slowest. A rate is along that one way, and counts no time in any minimum but the start. A hop's end may fall further. A single hop may be undone, so these aren't the activation energies of diffusion. A hop is a site's lowest of its sort in r²SCAN, even where the defect would sooner ionise. A site has no value where none of that sort was converged, and may have none where its search suggests a lower one, so those that have one needn't be typical. Nor has it one in a method in which the hop is shallow, with a filled level at its start or a counted saddle over the conduction edge or within 0.3 eV of it. A random sample of defects was repeated, across some tens of amorphous oxides of In or Sn with various other cations. Against the RPA at the same structures, 227 barriers differed by 14% of their mean in r²SCAN, 8% in HSE06, 7% in DD-PBE0 and 18% in HISS (root mean squares). On average r²SCAN's were 7% lower, and HISS's 7% higher. The following tests are of the same methods in amorphous In–Ga–Zn oxides, and not in this film. Converged again in cells eight times as large, in r²SCAN at the lower cutoff, 61 barriers moved by 0.10 eV (root mean square; 12% of their mean), and most where the defect rearranges the film widely. Nine more had saddles whose filled level lay over r²SCAN's conduction edge or within 0.3 eV of it, and at least four of those ionised. Even with their electrons kept at the defect, the nine fell by 25% on average (17% in HSE06 at those structures), and two by over 75%. Nothing that this method gives for defects in this film has been checked against measurements. Against six measured amorphous oxides with Sn or Mg, HSE06's gaps were on average 31% too narrow, and HISS's and DD-PBE0's 12 and 15% off (root mean squares). What follows is of the same method in oxides of In, Ga and Zn alone. We found no measurement of single hops in a film, or of H⁻'s, so only H⁺'s long-range diffusion was tested. For H⁺ in crystalline In₂O₃, HSE06's diffusivity at 450 °C was 6 times the measured one, within our bar of 30 times, but its activation energy was 44% (0.21 eV) too high, which misses our bar of 25%. In amorphous InGaZnO₄, HSE06's diffusivity (a geometric mean of eight cells) was off from four measured ones by a factor of 12 (from the logarithms' root mean square), within the bar of 30, being about 12 times too low at 100 °C and 19 times too high at 400. Its activation energy was 54% (0.44 eV) over the slope through those four, which misses the bar of 25%, and the other methods' were 46 to 68% over. The search was widened after the first comparison, in which HSE06 had a factor of 14 and 61%. The four are from one study, by way of a later paper's figure, of films rich in H whose ratio we took to be 1:1:1, and don't lie on one line: deuterium's slope up to 200 °C is 0.89 eV, and H's from 300 °C is 1.29. In crystalline ZnO, where we set no bar as measured slopes disagree, HSE06's diffusivity at 300 °C was about 85 times two measured ones, which traps may lower. Models of films' anneals and transistors' drift that were built on like calculations have missed their tests against measurements."], "members": [{"member": "cell 1, site 112", "note": "Its own metals are In3.", "r²SCAN": 0.35, "HSE06": 0.39, "DD-PBE0": 0.38, "HISS": 0.41, "HSE06, relaxed": 0.37}, {"member": "cell 1, site 89", "note": "Its own metals are In2.", "r²SCAN": 0.64, "HSE06": 0.77, "DD-PBE0": 0.77, "HISS": 0.87, "HSE06, relaxed": 0.78}, {"member": "cell 2, site 135", "note": "Its own metals are In2La.", "r²SCAN": 1.4, "HSE06": 1.35, "DD-PBE0": 1.35, "HISS": 1.4, "HSE06, relaxed": 1.37}, {"member": "cell 2, site 79", "note": "Its own metals are In.", "r²SCAN": 0.76, "HSE06": 0.86, "DD-PBE0": 0.85, "HISS": 0.97, "HSE06, relaxed": 0.86}, {"member": "cell 3, site 83", "note": "Its own metals are In2.", "r²SCAN": 0.73, "HSE06": 0.68, "DD-PBE0": 0.69, "HISS": 0.71, "HSE06, relaxed": 0.67}, {"member": "cell 3, site 96", "note": "Its own metals are In2La.", "r²SCAN": 0.8, "HSE06": 0.77, "DD-PBE0": 0.77, "HISS": 0.89, "HSE06, relaxed": 0.76}, {"member": "cell 4, site 104", "note": "Its own metals are In2.", "r²SCAN": 0.48, "HSE06": 0.38, "DD-PBE0": 0.38, "HSE06, relaxed": 0.4}, {"member": "cell 4, site 93", "note": "Its own metals are In3.", "r²SCAN": 0.66, "HSE06": 0.64, "DD-PBE0": 0.64, "HISS": 0.58, "HSE06, relaxed": 0.61}, {"member": "cell 5, site 84", "note": "Its own metals are In2.", "r²SCAN": 0.34, "HSE06": 0.43, "DD-PBE0": 0.43, "HISS": 0.56, "HSE06, relaxed": 0.4}, {"member": "cell 5, site 95", "note": "Its own metals are In2.", "r²SCAN": 0.87, "HSE06": 0.64, "HISS": 0.52, "HSE06, relaxed": 0.64}, {"member": "cell 6, site 114", "note": "Its own metals are In2La.", "HSE06": 0.33, "DD-PBE0": 0.33, "HISS": 0.35, "HSE06, relaxed": 0.35}, {"member": "cell 6, site 76", "note": "Its own metals are In2La.", "HSE06": 0.37, "DD-PBE0": 0.37, "HISS": 0.4, "HSE06, relaxed": 0.37}]}, {"quantity": "the barrier of the lowest hop found at charge −1 (from H on metal to a hydroxyl), in eV", "methods_and_checks": ["Plane-wave PAW DFT, in periodic amorphous cells of 52 to 72 metal atoms that a learned potential quenched and r²SCAN relaxed. r²SCAN found the structures, and the hybrids are single points there. DD-PBE0 has 1/ε∞ of exact exchange, and HISS is a double range-separated hybrid. \"HSE06, relaxed\" is no single point, but has each structure converged again in HSE06. At each charge DFT relaxed starting structures about the site, and for a full shell that stayed there a learned potential proposed more. The lowest form at the site was taken, which needn't be the lowest in the cell. Where hops were searched, it then settled, step by step, into any lower minimum that it reaches with its electrons kept, either over less than 0.2 eV or, if that minimum is no hop away, by a way no higher than its lowest hop. Values are for the settled form unless they say otherwise. H was searched throughout one sphere, of radius 3.5 Å about an O, so its forms lie at different places. At +1 it's a hydroxyl. At −1 it was searched as H⁻ on metal, and separately as a hydroxyl beside two electrons that metals trap within 4.2 Å of the H, and a level takes the lower of those in each method unless it says otherwise. That second search mostly began by drawing two metals together as the O between them made way, or by making room for a lone pair on any Sn, Sb or Ge. It had no learned potential, hops or settling, so how fast its form arises is unknown, and charge 0 wasn't started from it. A hop moves an O or H by over 1.5 Å to another site, or changes what an H is bonded to. It keeps any trapped electrons at every minimum and saddle on its way, and in r²SCAN has a barrier back of at least 0.15 eV. Its barrier is r²SCAN's highest saddle over the start, with no zero-point energy or correction for images. Where it has several, those within 0.1 eV of that one were tested too, and some lower ones, as where its prefactor is large. Its rate adds the waiting time over any of them that lengthens the wait by a quarter or more in some method. An untested one may still be the slowest. A rate is along that one way, and counts no time in any minimum but the start. A hop's end may fall further. A single hop may be undone, so these aren't the activation energies of diffusion. A hop is a site's lowest of its sort in r²SCAN, even where the defect would sooner ionise. A site has no value where none of that sort was converged, and may have none where its search suggests a lower one, so those that have one needn't be typical. Nor has it one in a method in which the hop is shallow, with a filled level at its start or a counted saddle over the conduction edge or within 0.3 eV of it. A random sample of defects was repeated, across some tens of amorphous oxides of In or Sn with various other cations. Against the RPA at the same structures, 227 barriers differed by 14% of their mean in r²SCAN, 8% in HSE06, 7% in DD-PBE0 and 18% in HISS (root mean squares). On average r²SCAN's were 7% lower, and HISS's 7% higher. The following tests are of the same methods in amorphous In–Ga–Zn oxides, and not in this film. Converged again in cells eight times as large, in r²SCAN at the lower cutoff, 61 barriers moved by 0.10 eV (root mean square; 12% of their mean), and most where the defect rearranges the film widely. Nine more had saddles whose filled level lay over r²SCAN's conduction edge or within 0.3 eV of it, and at least four of those ionised. Even with their electrons kept at the defect, the nine fell by 25% on average (17% in HSE06 at those structures), and two by over 75%. Nothing that this method gives for defects in this film has been checked against measurements. Against six measured amorphous oxides with Sn or Mg, HSE06's gaps were on average 31% too narrow, and HISS's and DD-PBE0's 12 and 15% off (root mean squares). What follows is of the same method in oxides of In, Ga and Zn alone. We found no measurement of single hops in a film, or of H⁻'s, so only H⁺'s long-range diffusion was tested. For H⁺ in crystalline In₂O₃, HSE06's diffusivity at 450 °C was 6 times the measured one, within our bar of 30 times, but its activation energy was 44% (0.21 eV) too high, which misses our bar of 25%. In amorphous InGaZnO₄, HSE06's diffusivity (a geometric mean of eight cells) was off from four measured ones by a factor of 12 (from the logarithms' root mean square), within the bar of 30, being about 12 times too low at 100 °C and 19 times too high at 400. Its activation energy was 54% (0.44 eV) over the slope through those four, which misses the bar of 25%, and the other methods' were 46 to 68% over. The search was widened after the first comparison, in which HSE06 had a factor of 14 and 61%. The four are from one study, by way of a later paper's figure, of films rich in H whose ratio we took to be 1:1:1, and don't lie on one line: deuterium's slope up to 200 °C is 0.89 eV, and H's from 300 °C is 1.29. In crystalline ZnO, where we set no bar as measured slopes disagree, HSE06's diffusivity at 300 °C was about 85 times two measured ones, which traps may lower. Models of films' anneals and transistors' drift that were built on like calculations have missed their tests against measurements."], "members": [{"member": "cell 2, site 135", "note": "Its own metals are In2La.", "HSE06": 1.19, "DD-PBE0": 1.2, "HISS": 1.46, "HSE06, relaxed": 1.18}, {"member": "cell 2, site 79", "note": "Its own metals are In.", "r²SCAN": 1.75, "HSE06": 1.78, "DD-PBE0": 1.79, "HISS": 1.99, "HSE06, relaxed": 1.76}, {"member": "cell 3, site 83", "note": "Its own metals are In2.", "r²SCAN": 0.98, "HSE06": 0.9, "DD-PBE0": 0.91, "HISS": 1.02, "HSE06, relaxed": 0.9}, {"member": "cell 3, site 96", "note": "Its own metals are In2La.", "r²SCAN": 1.68, "HSE06": 1.68, "DD-PBE0": 1.69, "HISS": 1.97, "HSE06, relaxed": 1.68}, {"member": "cell 4, site 104", "note": "Its own metals are In2.", "r²SCAN": 1.03, "HSE06": 0.99, "DD-PBE0": 1.0, "HISS": 1.12, "HSE06, relaxed": 1.01}, {"member": "cell 4, site 93", "note": "Its own metals are In3.", "r²SCAN": 0.63, "HSE06": 0.55, "DD-PBE0": 0.56, "HISS": 0.58, "HSE06, relaxed": 0.54}, {"member": "cell 5, site 84", "note": "Its own metals are In2.", "r²SCAN": 1.04, "HSE06": 1.07, "DD-PBE0": 1.07, "HISS": 1.27, "HSE06, relaxed": 1.08}, {"member": "cell 5, site 95", "note": "Its own metals are In2.", "HSE06": 1.25, "DD-PBE0": 1.26, "HISS": 1.51, "HSE06, relaxed": 1.24}], "agreement": {"margin": 0.05, "all methods": {"on_each_member's_sign": {"agree": 8, "disagree": 0}, "on_each_pair's_order": {"agree": 24, "disagree": 0, "too_close_to_tell": 4}}, "DD-PBE0 against HSE06": {"on_each_member's_sign": {"agree": 8, "disagree": 0}, "on_each_pair's_order": {"agree": 28, "disagree": 0}, "mean_difference": 0.00875, "mean_absolute_difference_as_percent_of_the_mean_size": 0.7, "mean_absolute_difference_in_changes_between_members_as_percent_of_their_mean_size": 0.5}, "HISS against HSE06": {"on_each_member's_sign": {"agree": 8, "disagree": 0}, "on_each_pair's_order": {"agree": 26, "disagree": 0, "too_close_to_tell": 2}, "mean_difference": 0.189, "mean_absolute_difference_as_percent_of_the_mean_size": 16.0, "mean_absolute_difference_in_changes_between_members_as_percent_of_their_mean_size": 22.1}, "HSE06, relaxed against HSE06": {"on_each_member's_sign": {"agree": 8, "disagree": 0}, "on_each_pair's_order": {"agree": 28, "disagree": 0}, "mean_difference": -0.0025, "mean_absolute_difference_as_percent_of_the_mean_size": 0.9, "mean_absolute_difference_in_changes_between_members_as_percent_of_their_mean_size": 3.1}, "r²SCAN against HSE06": {"on_each_member's_sign": {"agree": 6, "disagree": 0}, "on_each_pair's_order": {"agree": 13, "disagree": 0, "too_close_to_tell": 2}, "mean_difference": 0.0233, "mean_absolute_difference_as_percent_of_the_mean_size": 3.7, "mean_absolute_difference_in_changes_between_members_as_percent_of_their_mean_size": 10.7}}}]}